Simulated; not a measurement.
{"formula": "ZnCr2O7", "space_group": "P2_1", "property": "electronic permittivity and Born charges", "method": {"name": "HSE06 perturbation theory, with the ions held, on the structure from r²SCAN", "program": "dft", "known_error": "In our tests of HSE06 on 19 crystals without moments, the electronic permittivity was typically 2% from the measured one, and at worst 35% too low."}, "notes": ["The indices and the reflectance, at normal incidence, hold well below the gap and above the vibrations, and the polarisability is by Clausius and Mossotti's relation. A single permittivity is a mean over directions, and the single index and the reflectance follow from the mean electronic permittivity. The principal indices are listed lowest first, and the birefringence is their spread.", "Tensors have x along a and y in the plane of a and b, and a Born tensor is that of the atom at its site's listed position, with a row for each direction of the field. An element's sites are numbered in the structure's order.", "The structure's stability wasn't tested in HSE06.", "The remaining notes are on the crystal's structure and ground state.", "In a chromate or an alkali metal's vanadate, the gap in r²SCAN can be too wide, as four were by 15 to 23% in our tests."], "caution": "The crystal's structure or ground state is in some doubt; see the notes after the results.", "values": {"electronic_permittivity": 3.11, "refractive_index": 1.76, "principal_refractive_indices": [1.686, 1.74, 1.859], "birefringence": 0.173, "reflectance_below_the_gap": 0.076, "electronic_polarisability_Å3_per_formula_unit": 15.8, "electronic_permittivity_tensor": [[3.22, 0, 0.21], [0, 2.84, 0], [0.21, 0, 3.27]], "born_charges_e": [{"site": "Zn", "mean": 2.84, "tensor": [[3.19, 0.04, -0.24], [0.01, 2.18, -0.4], [-0.17, 0.26, 3.15]]}, {"site": "Cr1", "mean": 3.61, "tensor": [[3.29, 0.14, 0.33], [0.05, 3.45, 0.47], [1.14, -0.25, 4.08]]}, {"site": "Cr2", "mean": 3.41, "tensor": [[3.9, 0.08, 1.16], [0.12, 2.64, 0.35], [0.33, 0.17, 3.71]]}, {"site": "O1", "mean": -1.57, "tensor": [[-0.64, -0.15, -0.04], [0.06, -3.09, -1.15], [-0.01, -0.99, -0.98]]}, {"site": "O2", "mean": -1.54, "tensor": [[-0.58, 0.1, -0.25], [0.06, -1.33, 1.29], [-0.21, 1.2, -2.69]]}, {"site": "O3", "mean": -1.14, "tensor": [[-1.44, -0.12, 1.12], [-0.2, -0.44, 0.54], [0.78, 0.2, -1.52]]}, {"site": "O4", "mean": -1.34, "tensor": [[-2.26, -0.49, 0.72], [-0.34, -0.57, 0.24], [0.84, 0.17, -1.2]]}, {"site": "O5", "mean": -1.61, "tensor": [[-3.26, -0.76, -0.76], [-0.46, -0.65, -0.19], [-0.69, -0.17, -0.93]]}, {"site": "O6", "mean": -1.88, "tensor": [[-2.0, -0.53, -1.94], [-0.52, -0.45, -0.86], [-1.99, -0.73, -3.2]]}, {"site": "O7", "mean": -0.78, "tensor": [[-0.2, -0.25, -0.08], [-0.1, -1.72, -0.1], [-0.02, -0.23, -0.42]]}]}, "structure": {"cell": {"a": 6.344, "b": 8.039, "c": 6.43, "beta": 102.32}, "sites": [["Zn", "2a", -0.0373, 0, 0.3505], ["Cr", "2a", 0.0721, 0.9154, 0.8497], ["Cr", "2a", 0.4414, 0.9986, 0.2565], ["O", "2a", 0.0547, 0.7337, 0.7392], ["O", "2a", 0.0014, 0.0565, 0.668], ["O", "2a", 0.0742, 0.4267, -0.0243], ["O", "2a", 0.2636, 0.9302, 0.3863], ["O", "2a", 0.3234, 0.4094, 0.6625], ["O", "2a", 0.3353, 0.9484, 0.9877], ["O", "2a", 0.4612, 0.1923, 0.2747]], "relaxed_in": "r²SCAN", "starting_structure": "a calculated one from the Alexandria database"}, "ground_state": {"method": "r²SCAN", "program": "dft", "energy_above_hull_meV_per_atom": 49, "magnetic_order": "none"}, "notes_on_the_results": {"notes": ["The remaining notes are on the crystal's structure and ground state.", "The crystal's relaxation moved far from the starting structure."]}, "run_times": {"this_property": ["HSE06 single point (20 atoms, 16 k-points): 33 s on 16 vCPUs (Intel Xeon).", "HSE06 DFPT permittivity and Born charges with their ground state (20 atoms, 16 k-points, further k-points of its own for the field's response): 4.1 min on 16 vCPUs (Intel Xeon).", "Together these used 75 vCPU-minutes."]}}